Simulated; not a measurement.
{"formula": "Li3Sc3TiSe8", "space_group": "R-3m", "property": "refractive index and optical absorption", "method": {"name": "r²SCAN by independent particles, moved to HSE06's gap, without excitons, local fields, phonons or spin–orbit coupling", "program": "dft", "known_error": "In our tests on 54 crystals with direct gaps over 1.2 eV, it missed the refractive index measured below the gap by 3% on average, while Abbe numbers were about a quarter too high, and absorption near the edge was often only half the measured."}, "notes": ["The onsets share the error of HSE06's gap. In our tests on 150 semiconductors to which it gave 1 to 4 eV, HSE06 missed the measured gap by 0.3 eV on average, and was up to about 1 eV too narrow in ionic ones."], "caution": "Some of these results are doubtful; see the notes after them.", "values": {"refractive_index_at_long_wavelengths": 2.85, "electronic_permittivity": 8.12, "refractive_index_at_589_nm": 3.17, "refractive_index_at_589_nm_by_polarisation": {"across c": 3.31, "along c": 2.9}, "birefringence_at_long_wavelengths": 0.365, "birefringence_at_589_nm": 0.412, "abbe_number": null, "onset_of_direct_absorption_at_1_per_μm_eV": 1.41, "onset_above_band_gap_eV": 0.04, "onset_of_direct_absorption_at_10_per_μm_eV": 2.2, "direct_absorption_at_589_nm_per_μm": 8.8, "efficiency_of_an_ideal_solar_cell_0.5_μm_thick_by_direct_absorption_percent": 32.1}, "structure": {"cell": {"a": 7.617, "c": 19.271}, "sites": [["Li", "9d", 0.5, 0, 0.5], ["Sc", "9e", 0.5, 0, 0], ["Ti", "3a", 0, 0, 0], ["Se", "6c", 0, 0, 0.2524], ["Se", "18h", 0.1606, 0.8394, 0.078]], "relaxed_in": "r²SCAN", "starting_structure": "a calculated one from the Alexandria database"}, "ground_state": {"method": "r²SCAN", "program": "dft", "energy_above_hull_meV_per_atom": 15, "magnetic_order": "none"}, "notes_on_the_results": {"notes": ["Every transition is moved up by 0.57 eV, which makes the least direct gap 1.37 eV, as in HSE06. That is also its band gap.", "The transition across r²SCAN's least direct gap, at Γ, is weak: its Kane energy 2|p|²/m is 0.37 eV, as a mean over polarisations (0.55 across c and 0.00 along c). Several states lie at each end, and the Kane energy is summed over those at one end. The first transition at that point whose mean Kane energy is 1 eV or more lies 0.95 eV higher.", "Some polarisation reaches 1 per μm at 1.40 eV, and at 1.64 eV all of them do, a spread of 0.24 eV. By axis, it is first reached at 1.40 eV across c and 1.64 eV along c.", "Up to 8 eV, the mean ε₂, smoothed by 0.1 eV, has peaks of 6.6 at 2.9 eV, 7.8 at 3.7 eV and 9.6 at 5.4 eV.", "Light of 589 nm lies above the direct gap, so the index there is the real part of a complex one, which we haven't tested and which can change fast with the wavelength. The mean index rises by 0.0319 from 656 to 486 nm, for an Abbe number of 68.2, which doesn't count, since the crystal absorbs at or near those wavelengths.", "Sunlight (AM1.5G) offers 33.8 mA/cm² above the band gap of 1.37 eV, of which a film 500 nm thick on a mirror, with no reflection at its front, absorbs 32.4. With only the radiative loss of a perfect absorber with that gap, a film's efficiency would be 32.1%.", "Spin–orbit coupling, which is left out, narrows the least direct gap by 0.16 eV, and may move the onsets by as much. The absorption at 589 nm could then be much stronger.", "The remaining notes are on the crystal's structure and ground state.", "At its size, the gap in r²SCAN is typically 20 to 40% too narrow, by our tests, and can be under half the real one."]}, "run_times": {"this_property": ["HSE06 single point (15 atoms, 4×4×4 k-mesh): 53 s on 16 vCPUs (Intel Xeon).", "r²SCAN single point with independent-particle optics (15 atoms, 5×5×5 k-mesh, 173 bands, k·p interpolation between the k-points): 1.7 min on 4 vCPUs (Intel Xeon).", "r²SCAN single point with independent-particle optics (15 atoms, 5×5×5 k-mesh, 1 k-point for the optics, 42 empty bands): 32 s on 4 vCPUs (Intel Xeon).", "Together these used 23 vCPU-minutes."]}}